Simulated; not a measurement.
{"fragment": "IrCl(CO)3", "formula": "IrC3O3Cl", "covered_by": "H*, 16 in the cell, or 10.2 a nm²", "face": "IrSi(011)", "about": "Part of a network of reactions for the thermal atomic layer deposition of IrSi on itself. The slab was cut from the crystal at rev-vdW-DF2's lattice (a = 5.556, b = 3.295, c = 6.265 Å), and is 7.4 Å thick, with its lowest 50% of atoms held and Si outermost. In rev-vdW-DF2 it had the lowest surface energy, by only 1 to 3%, of 38 endings of 9 low-index faces that aren't polar, each in its smallest cell, at chemical potentials midway between those of the film's equilibria with its two neighbouring solids. In rev-vdW-DF2's tests of this slab with Cl, CO and an adatom, a finer k-mesh than the energies' moved an energy of adsorption by up to 0.03 eV (1.6%), and more held layers by 0.07 eV (4.1%), where the percentages are of those energies' mean size.", "method": "Plane-wave PAW DFT in our DFT code. rev-vdW-DF2 made the structures and vibrations, from starts that learned potentials proposed, and r²SCAN+rVV10, optB88-vdW and RPBE are single points on those structures. optB88-vdW is close kin to rev-vdW-DF2, so their agreement shows little. RPBE has no dispersion, so it binds large fragments too weakly, to the slab and to each other. A star marks what is adsorbed. Energies are electronic, with no zero-point energy unless they say so. PET-MAD ran with D3 dispersion. The slab is Ir48Si48, with its lowest 48 atoms held, in a cell of 1.57 nm² by 25 Å, with a dipole correction. Its k-mesh is 2×2 shifted for structures and 2×2 shifted for energies, which are extrapolated from a Gaussian smearing of 0.2 eV. Each energy had a search for lower electronic states. rev-vdW-DF2's also tested for a magnet, and the other methods have spin only where it found one. In a bond or a structure the slab's atoms are marked (s) and the layer's (l), and z is from the slab's highest atom under the layer alone. Atoms count as bonded within 1.22 times the sum of their covalent radii plus 0.1 Å, and hollows of different stacking aren't told apart. Wavenumbers are with the slab held still, so by the reduced mass the stretch of a bond to one of its atoms is too low, by up to about half where that atom is much the lighter. The layer is held still too, so the stretch of a heavy atom's bond to one of its light atoms can be several times too low. The layer's copies are spectators, and whatever the equation names is added to them. Every structure has that same count, which stay whole on the slab but are arranged anew, and its energy is taken against the layer alone, as its own search arranged it, which needn't be the lowest way. What is added can squeeze the spectators into the rest of a small cell, which can cost more than on a wide face at this coverage. Only a metal atom that is added, bare or in a complex, may bond to spectators, and not if one of its ligands is their like. Any other bond to one counts as another species, and so as another step. Whether such a layer would form, or last at a process's temperature, isn't tested here.", "the_layer_alone_in_rev-vdW-DF2": {"copies_by_their_bonds": {"H to 1 Si": 8, "H to 1 Ir": 8}}, "known_errors": ["Against 9 binding energies of H, O and small molecules on Ru, Rh and Ir, derived from measurements, the mean absolute error was 0.33 eV (29% of the mean size) in rev-vdW-DF2, 0.49 (43%) in r²SCAN+rVV10, 0.33 (29%) in optB88-vdW and 0.29 (25%) in RPBE. In rev-vdW-DF2, all of them were too strong. RPBE's error is mostly that of NH₃ and two alkanes, which it binds too weakly or not at all. In rev-vdW-DF2, 7 differences between them of over 0.2 eV (0.61 on average) were 25% off, and 100% had the right sign. So rev-vdW-DF2 missed our pass mark (0.2 eV and 25%, with differences under 50% off and 85% right in sign). Trends between faces are barely tested. No measured case had a halogen, a precursor or a large ligand, or was on Mo or a compound.", "In all 26 whole reactions that were checked against tabulated enthalpies (of metal halides, carbonyls and RuO₄), all four methods put the way from the gaseous precursor to the film too far uphill, by a mean 1.6 to 1.9 eV a molecule (47% to 57% of the mean size). Their spread doesn't show this error, and how it's shared among the steps is unknown.", "That check is of clean faces. Among spectators only two values were checked, water's binding among O on Ru and CO's barrier to burning among O on Rh (with 0.44 of a layer, against the measured 0.5), and the mean absolute error was 0.18 eV (20% of the mean size) in rev-vdW-DF2, 0.33 (37%) in r²SCAN+rVV10, 0.18 (21%) in optB88-vdW and 0.27 (30%) in RPBE. These are too few for a pass.", "A lower arrangement may exist. A fragment that is no step's reactant has seldom had such a start.", "Of 161 random states and tops on covered faces, a search twice as long from another seed found one lower by over 0.1 eV for 29 (18%), by 1.12 eV at most, and only a higher one for 25. It found one for 1 of the 2 that had none.", "In 14 random cases with no spin in the narrower cells, VASP's r²SCAN+rVV10 gave the saddles' heights over their two ends within 0.008 eV of this program's on average (1.0% of their mean size), and 0.04 eV at worst."], "search": "The learned potential PET-MAD relaxed 56 starts, and then 32 changes to the lowest. The starts brought the free molecule down onto the layer or into a hole in it, or took its poses from the clean face, so a lower form may lie behind a barrier. Some were set aside, as it broke up (5 starts). Another learned potential relaxed the lowest again. DFT relaxed 5 of the proposed structures.", "reaction": "IrCl(CO)3(g) → IrCl(CO)3*", "its_energy_eV": {"covered": {"rev-vdW-DF2": -2.14, "r²SCAN+rVV10": -2.5, "optB88-vdW": -1.89, "RPBE": -0.49, "range": "2.01 eV, 115% of their mean size (0.61 eV without RPBE)", "signs": "agree"}, "clean": {"rev-vdW-DF2": -2.97, "r²SCAN+rVV10": -3.44, "optB88-vdW": -2.88, "RPBE": -1.57}}, "rise_from_the_clean_face_eV": {"rev-vdW-DF2": 0.83, "r²SCAN+rVV10": 0.94, "optB88-vdW": 0.99, "RPBE": 1.08, "range": "0.25 eV, 26% of their mean size (0.16 eV without RPBE)", "signs": "agree"}, "entrance": "PET-MAD pressed the molecule through the layer onto the slab and lifted it off in several ways, and DFT relaxed only the highest point of the lowest one or two, with the height of its centre held and springs that keep its bonds from stretching far, which can raise it. A point whose layer then moved by over 0.8 Å is passed over, so the easiest way in may be lower. It lay 3.7 Å from the slab, and at -0.36 eV against the free molecule in rev-vdW-DF2. So no clear barrier over the gas was seen, but the potential may hide one further in.", "in_rev-vdW-DF2": {"bonded": "Ir to 2 Ir and 1 Si; C to 1 Ir; Cl to 1 Si", "bonded_on_the_clean_face": "Ir to 2 Ir and 1 Si; C to 1 Ir; Cl to 1 Si", "bonds_to_the_slab_Å": {"Ir1–Si(s)": [2.31], "Ir1–Ir(s)": [2.86, 2.89], "C4–Ir(s)": [1.96], "Cl8–Si(s)": [2.19]}, "own_bonds_Å": {"Ir1–C2": 1.88, "C2–O3": 1.15, "Ir1–C4": 2.22, "C4–O5": 1.18, "Ir1–C6": 1.91, "C6–O7": 1.15, "Ir1–Cl8": 2.68}, "bader_charge_e": -1.08, "bader_charges_e": {"Ir1": 0.08, "C2": 0.99, "O3": -1.09, "C4": 0.8, "O5": -1.09, "C6": 0.96, "O7": -1.09, "Cl8": -0.65}, "work_function_eV": {"the_layer_alone": 5.08, "with_it": 5.1}, "to_the_nearest_spectators_Å": ["O5–H(l) 2.68", "O7–H(l) 2.69", "C6–H(l) 2.73"], "structure_Å": "Ir1 0.00 0.00 1.75; C2 -1.21 -0.18 3.18; O3 -1.98 -0.40 4.01; C4 -1.11 1.88 1.31; O5 -1.54 2.67 2.06; C6 1.17 -1.45 2.17; O7 1.81 -2.30 2.63; Cl8 1.99 1.74 2.20; Ir(s) -0.71 1.50 -0.58; Ir(s) 1.31 -0.46 -0.79; Si(s) -1.02 -1.01 -0.06; Si(s) 1.71 1.78 0.03; H(l) -3.08 4.78 1.49; H(l) 3.69 -3.85 1.50; H(l) 0.07 -3.31 0.50"}, "doubts": ["Some of these results are doubtful; see the notes after them."], "notes_on_the_results": {"doubts": ["In rev-vdW-DF2 3 of 5 starts of IrCl(CO)3* on the clean face didn't stay as they were. The lowest of those became IrCl(CO)2* + CO*, 0.33 eV below the given state, which may be short-lived.", "On PET-MAD 38 of 112 starts of IrCl(CO)3* on the clean face broke up, so it may split as it lands. Its state is only the lowest that stayed whole."]}, "run_times": ["a search for a fragment's layers with the learned potential PET-MAD (133 atoms): 2,887 s on 16 vCPUs (AMD EPYC).", "anneals by molecular dynamics, and relaxations with a learned potential, and not DFT (112 atoms): 94 s on one shared H100.", "relaxations with a learned potential, and not DFT, 2 runs (112 to 120 atoms): 1 to 2 s each on one shared H100.", "rev-vdW-DF2 relaxation of a slab in our DFT code, 10 runs (112 to 120 atoms): 89 to 641 s each on 16 vCPUs (AMD EPYC, Intel Xeon).", "rev-vdW-DF2 single point on a slab in our DFT code, with a search for lower electronic states, 7 runs (112 to 120 atoms): 82 to 428 s each on 16 vCPUs (AMD EPYC, Intel Xeon).", "a search for a fragment's poses with the learned potential PET-MAD (104 atoms): 1,069 s on 16 vCPUs (AMD EPYC).", "a search for a fragment's poses among spectators with the learned potential PET-MAD (120 atoms): 759 s on 16 vCPUs (AMD EPYC).", "r²SCAN+rVV10 single point on a slab in our DFT code, with a search for lower electronic states, 4 runs (112 to 120 atoms): 144 to 362 s each on 16 vCPUs (AMD EPYC, Intel Xeon).", "optB88-vdW single point on a slab in our DFT code, with a search for lower electronic states, 4 runs (112 to 120 atoms): 41 to 71 s each on 16 vCPUs (AMD EPYC, Intel Xeon).", "RPBE single point on a slab in our DFT code, with a search for lower electronic states, 4 runs (112 to 120 atoms): 31 to 56 s each on 16 vCPUs (AMD EPYC, Intel Xeon).", "rev-vdW-DF2 force constants of an adsorbate by finite differences in our DFT code, 2 runs (120 atoms): 640 to 650 s each on 16 vCPUs (AMD EPYC, Intel Xeon).", "rev-vdW-DF2 relaxation with a molecule's height held in our DFT code, with the learned potential PET-MAD choosing the steps, 2 runs (120 atoms): 432 to 492 s each on 16 vCPUs (AMD EPYC)."]}